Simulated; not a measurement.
{"formula": "MgInPuCl6", "space_group": "P-31c", "property": "electric field gradients and quadrupole couplings", "method": {"name": "r²SCAN+U (U = 1 eV on Pu)", "program": "dft", "known_error": "In our tests on 74 crystals, none a known magnet or with a U, 83 quadrupole couplings lay typically 10% from the measured ones, but small ones can be far off, and in four salts with nearly degenerate d orbitals Fe's Mössbauer splittings were mostly 1.6 to 3 times too large."}, "notes": ["The gradients are for atoms at rest. Vzz is the tensor's principal value of largest size. A coupling is the size of eQVzz/h, for the isotope's tabulated quadrupole moment Q (Stone, IAEA, INDC(NDS)-0833, 2021).", "Spin–orbit coupling is left out, which can move the gradients at and beside In and Pu. In our tests it moved some heavy elements' by next to nothing, and Bi's in Bi₂Se₃ by over half.", "The remaining notes are on the crystal's structure and ground state.", "With spin–orbit coupling a gap in r²SCAN+U is usually too narrow, so it needn't be nearer the real one than the gap without.", "r²SCAN+U can choose the wrong magnetic order, or give one to a crystal that really has none."], "caution": "The crystal's structure or ground state is in some doubt; see the notes after the results.", "values": {"sites": {"Mg": {"Vzz_1e21_V_per_m2": -0.065, "asymmetry": 0.58, "isotope": "25Mg", "quadrupole_coupling_size_MHz": 0.312, "highest_NQR_line_MHz": 0.089}, "In": {"Vzz_1e21_V_per_m2": -0.94, "asymmetry": 0.27, "isotope": "115In", "quadrupole_coupling_size_MHz": 17.6, "highest_NQR_line_MHz": 2.91}, "Pu": {"Vzz_1e21_V_per_m2": null}, "Cl": {"Vzz_1e21_V_per_m2": -5.04, "asymmetry": 0.15, "isotope": "35Cl", "quadrupole_coupling_size_MHz": 9.95, "highest_NQR_line_MHz": 4.99}}}, "structure": {"cell": {"a": 6.887, "c": 13.578}, "sites": [["Mg", "2c", "1/3", "2/3", 0.25], ["In", "2b", 0, 0, 0], ["Pu", "2d", "2/3", "1/3", 0.25], ["Cl", "12i", 0.024, 0.381, 0.1423]], "relaxed_in": "r²SCAN+U (U = 1 eV on Pu)", "starting_structure": "a calculated one from the Alexandria database"}, "ground_state": {"method": "r²SCAN+U", "program": "dft", "energy_above_hull_meV_per_atom": 38, "magnetic_order": "ferromagnetic", "kind_of_order_is_decided_in_this_method": false}, "notes_on_the_results": {"notes": ["In 10²¹ V/m², Vzz comes out as +15.4 (asymmetry 0.28) at Pu. That isn't given as a value, since the f shell may be partly filled, and this calculation can't be relied on for which of its orbitals are filled.", "Among the atoms of Cl, Vzz lies along 6 different directions.", "By Löwdin's projections, Cl's p orbital along the axis of Vzz holds 1.89 electrons, and the two across it 1.82 each on average. These counts move charge from anions to cations, so they compare only between sites with like neighbours, and to about 0.03 electron. In our tests an imbalance of under 0.2 electron followed the gradient poorly.", "The gradients are those of the magnetic state, whose order, uneven filling of the orbitals or slight distortion can give a site a gradient or an asymmetry that the structure's symmetry forbids. Where it makes a site's atoms differ, the largest is given. Vzz runs from −5.04 to −4.56 at Cl. An NQR line leaves out the hyperfine field of that order, which would split it.", "The remaining notes are on the crystal's structure and ground state.", "The ground state's moments on plutonium are the spins alone, without the orbital moments that spin–orbit coupling brings. The real moments on plutonium, and their order, may be quite different, or they may vanish.", "The magnetic order is undecided, since the lowest states are too close to rank with confidence.", "An order of the f orbitals strains the crystal by up to 0.2% and shifts atoms by up to 0.02 Å, which is averaged out in the structure that is given.", "The electrons with a U may settle in several states, and this is the lowest that a search found in this cell."]}, "run_times": {"this_property": ["r²SCAN+U single point with electric field gradients (18 atoms, 75 k-points, spin-polarised): 59 s on 16 vCPUs (Intel Xeon).", "r²SCAN+U single point (18 atoms, 75 k-points, spin-polarised): 2.0 min on 16 vCPUs (Intel Xeon).", "Together these used 48 vCPU-minutes."]}}